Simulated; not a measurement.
{"formula": "MnAl12", "space_group": "Im-3", "property": "vacancy", "of": {"defect": "Mn vacancy", "charge": 0}, "method": {"name": "r²SCAN supercell, relaxed in a fixed cell", "program": "dft", "known_error": "In 25 pure metals the vacancy's energy was 0.3 eV from the measured one on average and up to 1.1 eV off; no alloy or metallic compound was checked, and of magnetic compounds only two oxides, whose O vacancies were 0.3 and 0.9 eV too high."}, "notes": ["It is in an antiferromagnetic supercell of 52 atoms that repeats every 10.5 Å.", "In the compound the chemical potential of Mn is at most its element's, and wherever it is lower, the vacancy costs less by as much.", "The remaining notes are on the crystal's structure and ground state.", "r²SCAN can give a metal moments that are too large, or that the real one lacks, and can choose the wrong order."], "structure": {"cell": {"a": 7.457}, "sites": [["Mn", "2a", 0, 0, 0], ["Al", "24g", 0, 0.1868, 0.3042]], "relaxed_in": "r²SCAN", "starting_structure": "a calculated one from the Materials Project"}, "values": {"formation_energy_with_its_atom_put_in_its_element_eV": 2.58, "the_same_with_no_atom_moved_eV": 2.62, "element_as": "antiferromagnetic δ-Mn (space group Im-3m, lower in r²SCAN than its usual form)", "change_of_net_moment_muB": 1.7}, "ground_state": {"method": "r²SCAN", "program": "dft", "energy_above_hull_meV_per_atom": 3, "magnetic_order": "antiferromagnetic"}, "notes_on_the_results": {"notes": ["Relaxing moves the nearest atoms: 12 Al by 0.02 Å outwards on average.", "A learned potential (PET-OMat) gave DFT its first guess, and found no other low minimum by pushing the atoms around this vacancy."]}, "run_times": {"this_property": ["The learned potential PET-OMat, relaxations of a supercell with a vacancy (51 atoms, 1 defect position): 19 s on 16 vCPUs (AMD EPYC).", "r²SCAN relaxation in a fixed cell, 2 runs (3×3×3 k-mesh, spin-polarised): 10 s (51 atoms, 4 steps) and 14 s (52 atoms, 3 steps) on 16 vCPUs (AMD EPYC).", "r²SCAN single point, 3 runs (spin-polarised): from 8 s (26 atoms, 432 k-points) to 29 s (51 atoms, 6×6×6 k-mesh) on 16 vCPUs (AMD EPYC), summing to 48 s.", "r²SCAN single point (26 atoms, 54 k-points, spin-polarised): 10 s on 4 vCPUs (AMD EPYC).", "Together these used 25 vCPU-minutes.", "Its runs, timed or not, include those on the perfect crystal, but not any shared ones behind its element's energy."]}}